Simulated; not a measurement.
{"material": "HfO2 with In on 12.5% of the cation sites and Nb on 12.5% of the cation sites, stress-free", "wanted": "its permittivity, stiffness and piezoelectric constants", "series": ["Fluorite oxides with 4 In on cation sites and 4 Nb on cation sites, in a cell of 32 formula units, stress-free: the host changes", "HfO2 with 4 X on cation sites and 4 Nb on cation sites, in a cell of 32 formula units, stress-free: the element X changes", "HfO2 with n In on cation sites and n Nb on cation sites, in a cell of 32 formula units, stress-free: the number n changes"], "method": "Plane-wave PAW DFT in our DFT code, at 0 K, in a neutral periodic cell of 32 formula units, Hf24In4Nb4O64, with a smooth cutoff centred at 570 eV (510 in HSE06). Structures were searched with the learned potential PET-MAD, and relaxed on the forces of r²SCAN+rVV10. The cations are in one fixed quasi-random arrangement. The search for the tetragonal phase leans against forms in which Hf and Zr lose their eighth bond, so such a form can lie lower. The cell's edges are relaxed and its angles held, but for the monoclinic one. Values in r²SCAN, PBEsol, LDA and HSE06 are each relaxed again in that functional, on its own lattice. Gaps are between the last filled and the first empty level on four k-points that include Γ, after a search for lower electronic states. Optical permittivities and Born charges are by perturbation theory, on k-points that our DFT code refines. The ions' harmonic response, the stiffness and the Berry phases are by finite differences on the k-point (¼, ¼, ¼), and in HSE06 on those four points.", "definitions": "Permittivities are relative and at fixed strain, stiffnesses are at fixed field, and piezoelectric constants are the proper ones. All are those of one domain, with no part from moving walls, hopping defects or a change of phase. Axes 1, 2 and 3 are x, y and z, which lie along or near each cell's a, b and c. In the polar phase a is the long axis, and c points along the polarisation as counted from the fluorite structure. The tetragonal phase has a cell like the fluorite's, and its fourfold axis is that of its largest shift, which is usually a. d33f is along c, with the plane across it clamped. A mean is a third of the trace. The effective polar frequency is that at which one vibration with all the Born charges' strength would give the ions' part of the permittivity. The shifts are means along axis 3, for a field or a strain along it, and linearity is tested only there. Coordinations are Hoppe's effective ones.", "known_errors": ["Mean errors of r²SCAN+rVV10 against measurements at room temperature, with marks that were set beforehand: monoclinic and polar fluorites' static permittivity, 17% on 4 values (mark 25%); bulk yttria-stabilised zirconia's static permittivity, 21% on 4 values (mark 20%) and 44% on 1 change with doping, which misses; doped tetragonal and cubic films' static permittivity, 41% on 6 values (mark 25%), which misses; yttria-stabilised zirconia's optical permittivity, 9% on 1 value (mark 10%).", "For HfO2 and its alloys alone, the sizes were off by these amounts: static permittivity −31 to +145% (8 values).", "For ZrO2 and its alloys alone, the sizes were off by these amounts: static permittivity −11 to +27% (6 values); optical permittivity +9% (1 value).", "Laboratories differ by up to about half on these permittivities. Stiffnesses, piezoelectric constants, strained films and uncompensated vacancies weren't checked against measurements.", "Against denser k-meshes, in one or two doped cells, the semilocal permittivities, stiffnesses and e33 moved by 0.2% at most, and the shears' e by under 2%, but the one k-point splits tetragonal HfO2's two equal principal values by up to 6%.", "In 16 polar cells VASP, along our DFT code's patterns of shifts, differed on average by 2.9% in the ions' part of ε33, 3.7% in e33 and 0.6% in C33.", "In 3 doped hafnias, the standard deviation between two or three quasi-random arrangements was 0 to 2% in the monoclinic phase's mean static permittivity, 1 to 5% in the polar one's, 18 to 39% in the tetragonal one's and 7 to 43% in e33.", "In 5 doped zirconias, the standard deviation between two or three quasi-random arrangements was 0 to 1% in the monoclinic phase's mean static permittivity, 1 to 10% in the polar one's, 2 to 7% in the tetragonal one's and 3 to 32% in e33."], "doubts": ["Some of these results are doubtful; see the notes after them."], "phases": {"polar orthorhombic (Pca2₁)": {"mean_static_permittivity": {"r²SCAN+rVV10": 22.9, "r²SCAN": 23.9, "PBEsol": 24.6, "LDA": 23.0, "HSE06": 23.5}, "static_permittivity_11_22_33": {"r²SCAN+rVV10": [20.4, 24.7, 23.7], "r²SCAN": [20.7, 26.0, 25.0], "PBEsol": [21.8, 26.9, 24.9], "LDA": [20.8, 25.2, 23.0], "HSE06": [19.9, 25.6, 24.9]}, "mean_optical_permittivity": {"r²SCAN+rVV10": 4.94, "r²SCAN": 4.9, "PBEsol": 5.39, "LDA": 5.41, "HSE06": 4.57}, "e33_C_per_m2": {"r²SCAN+rVV10": -1.58, "r²SCAN": -1.57, "PBEsol": -1.55, "LDA": -1.62, "HSE06": -1.71}, "e31_C_per_m2": {"r²SCAN+rVV10": -2.37, "r²SCAN": -2.89, "PBEsol": -2.38, "LDA": -1.88, "HSE06": -3.25}, "e32_C_per_m2": {"r²SCAN+rVV10": -1.65, "r²SCAN": -1.75, "PBEsol": -1.6, "LDA": -1.47, "HSE06": -1.83}, "e15_C_per_m2": {"r²SCAN+rVV10": -0.36, "r²SCAN": -0.47, "PBEsol": -0.36, "LDA": -0.26, "HSE06": -0.55}, "e24_C_per_m2": {"r²SCAN+rVV10": 0.67, "r²SCAN": 0.65, "PBEsol": 0.7, "LDA": 0.73, "HSE06": 0.53}, "d33_pm_per_V": {"r²SCAN+rVV10": -2.2, "r²SCAN": -1.8, "PBEsol": -2.2, "LDA": -2.7, "HSE06": -2.3}, "d31_pm_per_V": {"r²SCAN+rVV10": -5.7, "r²SCAN": -8.7, "PBEsol": -6.1, "LDA": -3.6, "HSE06": -11.5}, "d32_pm_per_V": {"r²SCAN+rVV10": -1.5, "r²SCAN": -1.4, "PBEsol": -1.5, "LDA": -1.4, "HSE06": -1.0}, "d15_pm_per_V": {"r²SCAN+rVV10": -4.1, "r²SCAN": -5.8, "PBEsol": -4.5, "LDA": -2.9, "HSE06": -7.4}, "d24_pm_per_V": {"r²SCAN+rVV10": 7.3, "r²SCAN": 7.3, "PBEsol": 8.4, "LDA": 8.1, "HSE06": 5.8}, "d33f_pm_per_V": {"r²SCAN+rVV10": -4.15, "r²SCAN": -4.12, "PBEsol": -4.26, "LDA": -4.27, "HSE06": -4.51}, "C11_C22_C33_GPa": {"r²SCAN+rVV10": [344, 392, 382], "r²SCAN": [300, 386, 381], "PBEsol": [324, 372, 363], "LDA": [378, 394, 379], "HSE06": [265, 388, 382]}, "C23_C13_C12_GPa": {"r²SCAN+rVV10": [129, 97, 135], "r²SCAN": [125, 81, 116], "PBEsol": [125, 95, 129], "LDA": [136, 116, 155], "HSE06": [122, 65, 102]}, "C44_C55_C66_GPa": {"r²SCAN+rVV10": [91, 87, 128], "r²SCAN": [89, 78, 120], "PBEsol": [84, 79, 118], "LDA": [89, 90, 130], "HSE06": [90, 72, 116]}, "Hill_bulk_and_shear_moduli_GPa": {"r²SCAN+rVV10": [203, 110], "r²SCAN": [188, 105], "PBEsol": [195, 102], "LDA": [218, 110], "HSE06": [174, 102]}, "gap_eV": {"r²SCAN+rVV10": 3.47, "r²SCAN": 3.49, "PBEsol": 3.05, "LDA": 3.07, "HSE06": 4.7}, "lattice_constants_A": {"r²SCAN+rVV10": [5.238, 5.008, 5.048], "r²SCAN": [5.26, 5.02, 5.064], "PBEsol": [5.238, 5.009, 5.048], "LDA": [5.187, 4.969, 5.003], "HSE06": [5.263, 5.019, 5.064]}, "what_explains_them_in_r²SCAN+rVV10": {"volume_per_cation_site_A3": 33.1, "density_g_per_cm3": 9.622, "by_element": {"In": {"coordination": 6.5, "bond_A": 2.191, "bader_charge_e": 2.03, "mean_born_charge_e": 3.67, "shift_against_O_pm_per_MV_per_cm": 0.79, "shift_against_O_pm_per_percent_of_strain": -1.41}, "Hf": {"coordination": 6.7, "bond_A": 2.129, "bader_charge_e": 2.73, "mean_born_charge_e": 5.25, "shift_against_O_pm_per_MV_per_cm": 0.75, "shift_against_O_pm_per_percent_of_strain": -1.1}, "Nb": {"coordination": 6.4, "bond_A": 2.039, "bader_charge_e": 2.88, "mean_born_charge_e": 6.19, "shift_against_O_pm_per_MV_per_cm": 0.78, "shift_against_O_pm_per_percent_of_strain": -1.0}, "O": {"coordination": 3.3, "bond_A": 2.119, "bader_charge_e": -1.33, "mean_born_charge_e": -2.59}}, "largest_shear_stress_that_the_held_shape_leaves_GPa": 0.4, "anions'_mean_polar_shift_A": 0.283, "effective_polar_frequency_per_cm": 301, "ions'_part_of_the_permittivity_33": {"linear": 18.9, "between fields of ±1 MV/cm": 18.9}, "with_the_ions_clamped": {"e33_C_per_m2": 0.61, "C33_GPa": 443}, "ions'_part_of_e33_C_per_m2": {"linear": -2.2, "between strains of ±0.5%": -2.2}}}, "tetragonal (P4₂/nmc)": {"mean_static_permittivity": {"r²SCAN+rVV10": 43.3, "r²SCAN": 44.8, "PBEsol": 52.0, "LDA": 46.0}, "static_permittivity's_principal_values": {"r²SCAN+rVV10": [18.2, 50.5, 61.2], "r²SCAN": [18.2, 55.1, 61.2], "PBEsol": [19.6, 55.9, 80.6], "LDA": [19.5, 49.1, 69.5]}, "mean_optical_permittivity": {"r²SCAN+rVV10": 4.86, "r²SCAN": 4.82, "PBEsol": 5.3, "LDA": 5.36}, "Hill_bulk_and_shear_moduli_GPa": {"r²SCAN+rVV10": [182, 52]}, "gap_eV": {"r²SCAN+rVV10": 3.67, "r²SCAN": 3.71, "PBEsol": 3.22, "LDA": 3.12}, "lattice_constants_A": {"r²SCAN+rVV10": [5.221, 5.055, 5.071], "r²SCAN": [5.255, 5.066, 5.083], "PBEsol": [5.218, 5.055, 5.072], "LDA": [5.144, 5.012, 5.033]}, "share_of_Hf_and_Zr_with_eight_bonds_of_those_that_vacancies_allow": {"r²SCAN+rVV10": 0.54, "r²SCAN": 0.46, "PBEsol": 0.5, "LDA": 0.58}, "no_value": {"HSE06": "It relaxed to a structure nearer to the Pbcn phase. It ended 0.08 Å rms from the pure Pbcn phase, with 0 atoms over 0.7 Å from its sites, and 0% of the way to the monoclinic phase."}, "what_explains_them_in_r²SCAN+rVV10": {"volume_per_cation_site_A3": 33.46, "density_g_per_cm3": 9.521, "by_element": {"In": {"coordination": 5.8, "bond_A": 2.163, "bader_charge_e": 2.03, "mean_born_charge_e": 3.64, "shift_against_O_pm_per_MV_per_cm": 3.04}, "Hf": {"coordination": 6.4, "bond_A": 2.126, "bader_charge_e": 2.74, "mean_born_charge_e": 5.27, "shift_against_O_pm_per_MV_per_cm": 2.58}, "Nb": {"coordination": 5.1, "bond_A": 1.961, "bader_charge_e": 2.86, "mean_born_charge_e": 6.01, "shift_against_O_pm_per_MV_per_cm": 1.73}, "O": {"coordination": 3.1, "bond_A": 2.105, "bader_charge_e": -1.33, "mean_born_charge_e": -2.58}}, "largest_shear_stress_that_the_held_shape_leaves_GPa": 0.4, "anions'_mean_tetragonal_shift_along_a_b_c_A": [0.32, 0.05, 0.02], "effective_polar_frequency_per_cm": 204, "ions'_part_of_the_permittivity_33": {"linear": 55.9, "between fields of ±1 MV/cm": 56.9}}}, "monoclinic (P2₁/c)": {"mean_static_permittivity": {"r²SCAN+rVV10": 19.0, "r²SCAN": 19.4, "PBEsol": 20.1, "LDA": 19.1, "HSE06": 18.9}, "static_permittivity's_principal_values": {"r²SCAN+rVV10": [15.3, 20.2, 21.5], "r²SCAN": [15.6, 20.5, 22.1], "PBEsol": [16.2, 21.2, 22.9], "LDA": [15.3, 20.3, 21.7], "HSE06": [15.3, 19.8, 21.5]}, "mean_optical_permittivity": {"r²SCAN+rVV10": 4.79, "r²SCAN": 4.74, "PBEsol": 5.2, "LDA": 5.23, "HSE06": 4.42}, "Hill_bulk_and_shear_moduli_GPa": {"r²SCAN+rVV10": [171, 93]}, "gap_eV": {"r²SCAN+rVV10": 3.3, "r²SCAN": 3.29, "PBEsol": 2.86, "LDA": 2.89, "HSE06": 4.48}, "lattice_constants_A": {"r²SCAN+rVV10": [5.254, 5.084, 5.18], "r²SCAN": [5.302, 5.11, 5.172], "PBEsol": [5.271, 5.093, 5.173], "LDA": [5.201, 5.041, 5.143], "HSE06": [5.312, 5.119, 5.157]}, "what_explains_them_in_r²SCAN+rVV10": {"angles_deg": [90.0, 90.0, 99.0], "volume_per_cation_site_A3": 34.16, "density_g_per_cm3": 9.324, "by_element": {"In": {"coordination": 6.5, "bond_A": 2.181, "bader_charge_e": 2.03, "mean_born_charge_e": 3.63, "shift_against_O_pm_per_MV_per_cm": 0.59}, "Hf": {"coordination": 6.7, "bond_A": 2.124, "bader_charge_e": 2.72, "mean_born_charge_e": 5.2, "shift_against_O_pm_per_MV_per_cm": 0.54}, "Nb": {"coordination": 6.4, "bond_A": 2.039, "bader_charge_e": 2.88, "mean_born_charge_e": 6.16, "shift_against_O_pm_per_MV_per_cm": 0.58}, "O": {"coordination": 3.4, "bond_A": 2.118, "bader_charge_e": -1.33, "mean_born_charge_e": -2.56}}, "largest_shear_stress_that_the_held_shape_leaves_GPa": 0.5, "effective_polar_frequency_per_cm": 335, "ions'_part_of_the_permittivity_33": {"linear": 15.3, "between fields of ±1 MV/cm": 15.3}}}}, "changes": {"from": "HfO2, stress-free", "the polar phase's mean static permittivity": {"r²SCAN+rVV10": 2.0, "r²SCAN": 2.3, "PBEsol": 2.3, "LDA": 1.9, "HSE06": 2.7, "methods_agree_on_the_sign": "yes"}, "the polar phase's e33, in C/m²": {"r²SCAN+rVV10": -0.18, "r²SCAN": -0.3, "PBEsol": -0.21, "LDA": -0.15, "HSE06": -0.41, "methods_agree_on_the_sign": "yes"}, "the polar phase's d33 with its plane clamped, in pm/V": {"r²SCAN+rVV10": -0.73, "r²SCAN": -1.02, "PBEsol": -0.84, "LDA": -0.63, "HSE06": -1.4, "methods_agree_on_the_sign": "yes"}, "the tetragonal phase's mean static permittivity": {"r²SCAN+rVV10": -36.3, "r²SCAN": -77.3, "PBEsol": -33.4, "LDA": -10.2, "methods_agree_on_the_sign": "yes"}, "the monoclinic phase's mean static permittivity": {"r²SCAN+rVV10": 1.7, "r²SCAN": 1.8, "PBEsol": 1.9, "LDA": 1.6, "HSE06": 1.9, "methods_agree_on_the_sign": "yes"}}, "r²SCAN+rVV10_structure_of_the_polar_phase": {"cell_A": [[10.476, 0.0, 0.0], [0.0, 10.016, 0.0], [0.0, 0.0, 10.096]], "fractional_positions": {"In": "0.9848 0.9952 0.9949; 0.5129 0.7538 0.7448; 0.4805 0.4963 0.4975; 0.2343 0.2510 0.9960", "Hf": "0.9821 0.9921 0.4999; 0.0130 0.7599 0.7487; 0.0126 0.7609 0.2471; 0.9859 0.4920 0.9995; 0.9846 0.4932 0.5001; 0.0176 0.2582 0.7482; 0.0195 0.2569 0.2497; 0.7640 0.9895 0.7519; 0.7673 0.9916 0.2490; 0.7345 0.7614 0.0022; 0.7316 0.7598 0.5001; 0.7681 0.4922 0.2476; 0.7335 0.2571 0.0017; 0.7356 0.2586 0.4994; 0.4838 0.9881 0.9987; 0.4853 0.9907 0.5045; 0.5174 0.7597 0.2509; 0.4849 0.4913 0.0026; 0.5156 0.2588 0.7500; 0.2658 0.9893 0.7515; 0.2645 0.9917 0.2474; 0.2355 0.7591 0.0024; 0.2339 0.7620 0.5032; 0.2341 0.2585 0.5033", "Nb": "0.7669 0.4902 0.7510; 0.5167 0.2585 0.2515; 0.2677 0.4912 0.7541; 0.2654 0.4908 0.2506", "O": "0.8652 0.8477 0.8708; 0.8816 0.8549 0.6241; 0.8667 0.8562 0.3750; 0.8779 0.8512 0.1273; 0.9345 0.5838 0.8122; 0.8143 0.5884 0.5772; 0.9342 0.5912 0.3210; 0.8170 0.5884 0.0680; 0.8611 0.3594 0.8718; 0.8863 0.3570 0.6244; 0.8653 0.3581 0.3750; 0.8865 0.3561 0.1236; 0.9290 0.0925 0.8087; 0.8135 0.0891 0.5660; 0.9321 0.0913 0.3209; 0.8106 0.0904 0.0716; 0.6203 0.8897 0.8759; 0.6330 0.9013 0.6218; 0.6169 0.8994 0.3735; 0.6309 0.8958 0.1258; 0.6904 0.6435 0.8197; 0.5663 0.6685 0.5572; 0.6841 0.6598 0.3175; 0.5669 0.6600 0.0680; 0.6163 0.3953 0.8758; 0.6457 0.3934 0.6323; 0.6099 0.3880 0.3725; 0.6354 0.3932 0.1268; 0.6795 0.1577 0.8250; 0.5652 0.1648 0.5688; 0.6821 0.1656 0.3135; 0.5620 0.1641 0.0776; 0.3631 0.8572 0.8791; 0.3774 0.8572 0.6239; 0.3671 0.8594 0.3743; 0.3853 0.8498 0.1254; 0.4268 0.5826 0.8220; 0.3085 0.5920 0.5835; 0.4261 0.5892 0.3051; 0.3119 0.5834 0.0728; 0.3649 0.3585 0.8744; 0.3804 0.3555 0.6282; 0.3601 0.3557 0.3681; 0.3937 0.3570 0.1326; 0.4334 0.0906 0.8203; 0.3173 0.0894 0.5671; 0.4387 0.1016 0.3190; 0.3202 0.0811 0.0724; 0.1188 0.8871 0.8742; 0.1305 0.8969 0.6252; 0.1150 0.8894 0.3759; 0.1392 0.8870 0.1304; 0.1848 0.6508 0.8151; 0.0636 0.6644 0.5649; 0.1867 0.6498 0.3164; 0.0634 0.6621 0.0645; 0.1182 0.3995 0.8720; 0.1371 0.4006 0.6278; 0.1196 0.3974 0.3765; 0.1375 0.4048 0.1317; 0.1807 0.1585 0.8065; 0.0635 0.1664 0.5638; 0.1848 0.1579 0.3238; 0.0670 0.1639 0.0773"}}, "notes_on_the_results": {"doubts": ["In every method the tetragonal cell has distorted with the cell's own period, and only 46 to 58% of the Hf and Zr that could have eight bonds keep them. That can halve its permittivity."]}, "run_times": ["one phase's search with PET-MAD, and its r²SCAN+rVV10 relaxations in our DFT code, 6 runs (96 atoms): 224 to 1,323 s each on 8 vCPUs (AMD EPYC).", "r²SCAN+rVV10 relaxations and responses to fields and strains, for 3 phases, in our DFT code (96 atoms): 260 s on one H200.", "the phases relaxed again in r²SCAN, in our DFT code, with steps from PET-MAD (96 atoms): 251 s on 8 vCPUs (AMD EPYC).", "r²SCAN relaxations and responses to fields and strains, for 3 phases, in our DFT code (96 atoms): 145 s on one H200.", "the phases relaxed again in PBEsol, in our DFT code, with steps from PET-MAD (96 atoms): 185 s on 8 vCPUs (AMD EPYC).", "PBEsol relaxations and responses to fields and strains, for 3 phases, in our DFT code (96 atoms): 111 s on one H200.", "the phases relaxed again in LDA, in our DFT code, with steps from PET-MAD (96 atoms): 241 s on 8 vCPUs (AMD EPYC).", "LDA relaxations and responses to fields and strains, for 3 phases, in our DFT code (96 atoms): 117 s on one H200.", "HSE06 relaxations and responses to fields and strains, for 3 phases, in our DFT code (96 atoms): 526 s on one H200."]}